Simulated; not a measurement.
{"formula": "Ru", "space_group": "P6_3/mmc", "property": "dilute substitutional solute", "of": {"solute": "Co"}, "method": {"name": "r²SCAN supercell, relaxed in a fixed cell and corrected for its strain", "program": "dft", "known_error": "In pure non-magnetic metals, plain r²SCAN missed 22 measured heats of solution by 0.13 eV on average and up to 0.5, 32 changes of volume by 0.6 Å³ and up to 3.8, with transition metals' the worst, and 18 bindings with a vacancy by 0.07 eV and up to 0.2, and all three heats at saturation were 0.3 to 0.7 eV too high."}, "notes": ["One atom of Co took the place of one of Ru in a supercell of 48 atoms that repeats every 9.4 Å, and the atoms were relaxed in the fixed cell.", "No site between the atoms was calculated. Each relaxation kept its starting symmetry, so a lower form with less would have been missed. Zero-point motion and the entropy of vibrations are left out."], "structure": {"cell": {"a": 2.704, "c": 4.261}, "sites": [["Ru", "2c", "1/3", "2/3", 0.25]], "relaxed_in": "r²SCAN", "starting_structure": "a measured one from the Crystallography Open Database"}, "values": {"replaces": "Ru", "heat_of_solution_from_its_element_eV": 0.62, "heat_of_solution_at_saturation_eV": 0.62, "change_of_volume_Å3_per_solute_atom": -2.3, "solute_moment_μB": 1.6}, "ground_state": {"method": "r²SCAN", "program": "dft", "energy_above_hull_meV_per_atom": 0, "magnetic_order": "none"}, "notes_on_the_results": {"notes": ["Its heat of solution is 0.62 eV, counted from ferromagnetic fcc Co (space group Fm-3m, lower in r²SCAN than its usual form). None of the compounds of Co that were calculated would form first, so the heat at saturation is the same. The higher that is, the less dissolves. r²SCAN puts the magnetic metal Co too low in energy beside many of its compounds, so a heat that is counted from it may be some tenths of an eV too high, above all where the solute loses its moment.", "Relaxing moves the nearest atoms: 12 Ru by 0.01 Å inwards on average. By the cell's stress and the host's bulk modulus, each atom of Co would shrink the crystal by 2.3 Å³, or 17% of a mean atom's volume. The Co has a moment of 1.61 μB. A real solute's may fluctuate or be screened, which this calculation can't show, and its size and heat depend on it. The cell has a net moment of 1.34 μB, along the solute's."]}, "run_times": {"this_property": ["Choice of a supercell: 3 s on 16 vCPUs (AMD EPYC).", "r²SCAN single point, 3 runs (2 atoms, 5,184 k-points): 7 to 11 s each on 4 vCPUs (AMD EPYC), summing to 25 s.", "r²SCAN single point, 2 runs (48 atoms, spin-polarised): 48 s (3×3×3 k-mesh) and 4.3 min (6×6×6 k-mesh) on 16 vCPUs (AMD EPYC).", "r²SCAN relaxation in a fixed cell, 3 runs (48 atoms, 3×3×3 k-mesh): from 26 s (3 steps) to 67 s (spin-polarised, 3 steps) on 16 vCPUs (AMD EPYC), summing to 2.2 min.", "Together these used 2.0 vCPU-hours.", "Its runs, timed or not, include those on the perfect crystal, but not any shared ones behind its elements' energies and its competing phases."]}}